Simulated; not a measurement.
{"formula": "C9H4BrN3S2", "space_group": "P2_1/c", "property": "relaxed structure and formation energy", "method": {"name": "r²SCAN+rVV10", "program": "dft", "known_error": "On molecular and organic crystals with hydrogen in our tests, none with a Hubbard U, it put 14 formation energies 0.1 eV per atom below their measured enthalpies, and made volumes 5% too small, on average. Its competing phases and elements may have used any of our builds. Put on one zero, their energies agreed within 0.13 meV per atom in nine of ten, but about one magnetic run in fifty ended in another state."}, "notes": ["The hull is built from a list of measured and predicted phases of these elements, in the same method. Most of those were relaxed by a learned potential and then loosely by DFT, which in a few left the potential's cell as it was.", "The formation energy leaves out zero-point energy, which matters with so much hydrogen.", "The cohesive energy is relative to free atoms, and not to free molecules.", "An organic compound can lie far above the hull and still keep, since its bonds change only over high barriers.", "The groups are judged by their atoms' distances, and leave out bonds to metals.", "A label such as C1 counts that element's sites, in the structure's order.", "The formation energy is relative to graphite, H₂ molecules, N₂ molecules, orthorhombic S₈ and solid Br₂.", "Our list of phases has no other structure of this formula, so none was compared."], "caution": "Some of these results are doubtful; see the notes after them.", "structure": {"cell": {"a": 4.546, "b": 20.613, "c": 10.368, "beta": 90.7}, "sites": [["C", "4e", 0.0014, 0.0225, 0.2879], ["C", "4e", 0.0636, 0.5849, 0.6916], ["C", "4e", 0.0792, 0.0227, 0.8076], ["C", "4e", 0.2118, 0.0044, 0.377], ["C", "4e", 0.244, 0.2478, 0.6199], ["C", "4e", 0.2765, 0.5994, 0.7903], ["C", "4e", 0.3787, 0.2369, 0.2353], ["C", "4e", 0.432, 0.7137, 0.7197], ["C", "4e", 0.4275, 0.6606, 0.8009], ["H", "4e", 0.0892, 0.2233, 0.0646], ["H", "4e", 0.2855, 0.0376, 0.4518], ["H", "4e", 0.3064, 0.7159, 0.6306], ["H", "4e", 0.3378, 0.1921, 0.2861], ["N", "4e", 0.0283, 0.1225, 0.9065], ["N", "4e", 0.2769, 0.0151, 0.9033], ["N", "4e", 0.3416, 0.5545, 0.878], ["S", "4e", 0.2728, 0.0817, 0.9856], ["S", "4e", 0.3442, 0.1729, 0.5663], ["Br", "4e", 0.1732, 0.6053, 0.2113]], "relaxed_in": "r²SCAN+rVV10", "before_relaxation": {"source": "a measured one from the Crystallography Open Database", "space_group": "P2_1/c", "cell": {"a": 4.647, "b": 20.92, "c": 10.636, "beta": 92.74}, "sites": [["C", "4e", 0.0072, 0.0214, 0.2864], ["C", "4e", 0.0663, 0.5842, 0.6923], ["C", "4e", 0.0727, 0.0239, 0.8081], ["C", "4e", 0.2139, 0.0032, 0.3748], ["C", "4e", 0.2482, 0.2451, 0.6228], ["C", "4e", 0.2786, 0.5994, 0.7904], ["C", "4e", 0.3833, 0.2389, 0.234], ["C", "4e", 0.4185, 0.7144, 0.715], ["C", "4e", 0.4303, 0.6603, 0.7992], ["H", "4e", 0.1173, 0.2283, 0.0796], ["H", "4e", 0.2679, 0.0323, 0.4376], ["H", "4e", 0.3036, 0.7183, 0.6414], ["H", "4e", 0.3498, 0.2003, 0.2743], ["N", "4e", 0.027, 0.1222, 0.9046], ["N", "4e", 0.2742, 0.0159, 0.903], ["N", "4e", 0.3459, 0.5548, 0.8768], ["S", "4e", 0.2711, 0.0816, 0.9829], ["S", "4e", 0.3409, 0.1718, 0.5702], ["Br", "4e", 0.1646, 0.6025, 0.2125]]}}, "values": {"formation_energy_eV_per_atom": 0.144, "energy_above_hull_meV_per_atom": 338, "cohesive_energy_eV_per_atom": 5.16, "band_gap_eV": 1.49, "gap_is_direct": false, "least_direct_gap_eV": 1.81, "density_g_per_cm3": 2.04, "volume_Å3_per_atom": 12.78, "magnetic_order": "none", "covalent_groups_of_non_metals_per_formula_unit": {"C9H4BrN3S2": 1}, "dimensions_of_bonding": 0, "is_polar": false, "nearest_neighbours_Å": {"C–H": 1.08, "C–N": 1.33, "C–C": 1.37, "N–S": 1.61, "C–S": 1.7, "C–Br": 1.88}, "neighbours": {"C1": "2 C at 1.37 and 1.41 Å (118° apart) and 1 Br at 1.88 Å", "C2, C3 and C6": "1 N at 1.33 to 1.34 Å and 2 C at 1.41 to 1.44 Å", "C4": "1 H at 1.09 Å, 1 N at 1.35 Å and 1 C at 1.37 Å (N–C–C 123°)", "C5": "1 H at 1.08 Å, 1 C at 1.37 Å and 1 S at 1.70 Å (C–C–S 112°)", "C7 and C8": "1 H at 1.08 Å and 2 C at 1.37 to 1.41 Å (C–C–C 113°)", "C9": "2 C at 1.38 and 1.44 Å (131° apart) and 1 S at 1.73 Å", "H1, H2, H3 and H4": "1 C at 1.08 to 1.09 Å", "N1 and N2": "1 C at 1.34 Å and 1 S at 1.61 to 1.62 Å (C–N–S 106 to 107°)", "N3": "2 C at 1.33 and 1.35 Å (122° apart)", "S1": "2 N at 1.61 and 1.62 Å (101° apart)", "S2": "2 C at 1.70 and 1.73 Å (92° apart)", "Br": "1 C at 1.88 Å"}, "lowest_mixture_of_other_formulas": [{"formula": "C", "share_of_atoms": 0.474}, {"formula": "NH4Br", "space_group": "P-43m", "share_of_atoms": 0.316, "formation_energy_eV_per_atom": -0.6, "structure_is_from": "the Materials Project"}, {"formula": "N2", "space_group": "P4_2/mnm", "share_of_atoms": 0.105, "formation_energy_eV_per_atom": -0.047, "structure_is_from": "the Materials Project"}, {"formula": "S", "share_of_atoms": 0.105}], "energy_above_that_mixture_meV_per_atom": 338}, "measured": ["Measured at an unlisted temperature: a = 4.647 Å, b = 20.920 Å, c = 10.636 Å and β = 92.74° (Welch et al., Journal of Materials Chemistry, 2011; COD 7206460). The relaxed volume is 5.9% smaller. In the measured cell, the relaxed fractional coordinates put every atom but H within 0.08 Å of its measured place, and every H within 0.23 Å. A measured place of H is often rough, above all where it was found with X-rays, which hardly see H and put it too near the atom that it is bonded to.", "Measured: volume 13.59 Å³/atom (293 K, diffraction)."], "notes_on_the_results": {"notes": ["DFT reaches this structure both by itself and after a learned potential has taken the relaxation's first steps. No distortion of lower symmetry was looked for, except any that an order of spins or orbitals brings, so the crystal may be unstable against one.", "Its volume ends 6% smaller than in the measured structure from which it began. The calculation leaves out thermal and zero-point expansion.", "The strongest bonds, judged by their lengths, form separate C₉H₄N₃S₂Br groups, and the shortest contact between those is H–N at 2.46 Å. Between atoms other than H it is N–N at 2.90 Å.", "No moments survive from a start with parallel spins.", "The band gap is indirect, from the zone-boundary point k = (0.5, 0, 0) to Γ. The least direct gap lies at a point near k = (0.17, 0, −0.07). Here k is in the reciprocal axes of the conventional cell.", "In our tests on crystals of molecules, so narrow a gap in r²SCAN+rVV10 was typically 25 to 40% narrower than HSE06's, which may itself be too narrow."]}, "run_times": {"relaxation_and_ground_state": ["The learned potential PET-MAD, first guess at the structure, which DFT may not use (76 atoms): 34 s on 4 vCPUs (AMD EPYC).", "r²SCAN+rVV10 single point, 2 runs (76 atoms, 10 k-points, spin-polarised): 18 to 33 s each on 16 vCPUs (Intel Xeon).", "r²SCAN+rVV10 relaxation, 4 runs (76 atoms): from 15 s (10 k-points, 2 steps) to 2.6 min (10 k-points, 16 steps) on 16 vCPUs (Intel Xeon), summing to 3.9 min.", "r²SCAN+rVV10 single point with band energies, 3 runs (76 atoms, 10 k-points): from 28 s (bands at 10 k-points) to 48 s (bands at 29 k-points) on 16 vCPUs (Intel Xeon), summing to 1.8 min.", "Together these used 1.8 vCPU-hours."]}}